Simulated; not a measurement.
{"formula": "Cs3IrH6", "space_group": "Fm-3m", "property": "elastic stiffness", "method": {"name": "r²SCAN, from the stresses under strains of about 1% with the atoms relaxed, at 0 K", "program": "dft", "known_error": "In our tests of r²SCAN on semiconductors and insulators without moments, the bulk modulus was typically 6% from the measured one (167 crystals), and the shear modulus 4%, mostly too high (57)."}, "notes": ["The constants are the independent ones, in Voigt's notation.", "The first three moduli are a polycrystal's, as Hill's means of Reuss's and Voigt's bounds, and they give the sound speeds and the Debye temperature. The hydrostatic bulk modulus is a single crystal's, in the limit of zero pressure. The minimum conductivity is Cahill's estimate of what vibrations alone would carry in the same solid fully disordered, at high temperature, and isn't the crystal's.", "An elastically stable crystal can still have unstable vibrations.", "The values leave out spin–orbit coupling.", "The remaining notes are on the crystal's structure and ground state.", "The gap in r²SCAN is typically 20 to 30% too narrow, by our tests.", "With spin–orbit coupling a gap in r²SCAN is usually too narrow, so it needn't be nearer the real one than the gap without."], "values": {"bulk_modulus_GPa": 23.6, "shear_modulus_GPa": 12.8, "young_modulus_GPa": 32.6, "poisson_ratio": 0.27, "elastically_stable": true, "elastic_constants_GPa": {"C11": 44.0, "C12": 13.3, "C44": 11.4}, "density_g_per_cm3": 5.27, "hydrostatic_bulk_modulus_GPa": 23.6, "bulk_modulus_bounds_GPa": [23.6, 23.6], "shear_modulus_bounds_GPa": [12.7, 13.0], "universal_anisotropy_index": 0.11, "bulk_over_shear_modulus": 1.83, "young_moduli_along_x_y_z_GPa": [37.8, 37.8, 37.8], "linear_compressibilities_along_x_y_z_per_TPa": [14.2, 14.2, 14.2], "longitudinal_sound_speed_km_per_s": 2.78, "transverse_sound_speed_km_per_s": 1.56, "mean_sound_speed_km_per_s": 1.74, "debye_temperature_K": 194, "minimum_lattice_thermal_conductivity_W_per_m_K": 0.46}, "structure": {"cell": {"a": 9.097}, "sites": [["Cs", "4a", 0, 0, 0], ["Cs", "8c", 0.25, 0.25, 0.25], ["Ir", "4b", 0.5, 0.5, 0.5], ["H", "24e", 0.3155, 0, 0]], "relaxed_in": "r²SCAN", "starting_structure": "a calculated one from the Alexandria database"}, "ground_state": {"method": "r²SCAN", "program": "dft", "energy_above_hull_meV_per_atom": 0, "magnetic_order": "none"}, "run_times": {"this_property": ["r²SCAN relaxation in a fixed cell for the elastic constants, 2 runs (10 atoms, 5×5×5 k-mesh): 15 s (3 steps) and 17 s (4 steps) on 4 vCPUs (Intel Xeon)."]}}